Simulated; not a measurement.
{"formula": "SrCN2", "space_group": "R-3m", "property": "the gap in a hybrid that is tuned to an exact condition in this crystal", "method": {"name": "an optimally tuned hybrid, starting from the crystal as relaxed in r²SCAN", "program": "Our DFT code; Quantum ESPRESSO 7.5 and the patched development version 8.0dev_s227 for the tuning; Wannier90 4.0.3", "run_in": "an optimally tuned hybrid with spin–orbit coupling", "in_general": "It is a PBE-based variant of Wing et al.'s hybrid (arXiv:2012.03278). Exact exchange has a share 1/ε∞ at long range. At short range it is tuned until removing an electron from a valence Wannier function costs its level's depth. Elements beyond Ni bring spin–orbit coupling. On 16 simple solids' measured cells, ours missed measured gaps by 0.13 eV on average, 0.4 at worst, allowing for omitted zero-point motion. Quantum ESPRESSO gives the energies, Wannier90 the function, pydefect the images' term and our DFT code the bands. Our own scripts find the share and the function's level and spread, and take spin–orbit coupling and off-mesh edges from a simpler hybrid.", "caveats": ["With r²SCAN's permittivity in place of a hybrid's, this version's gaps lay 0.1 eV under the published method's on average in 16 solids, and 0.3 eV under at most."]}, "notes": ["The crystal as relaxed in r²SCAN was calculated, with no atom moved, in a hybrid based on PBE whose share of exact exchange changes smoothly with the distance between electrons, from one value to another, and is half-way at 1.3 Å. That distance, set by a range parameter of 0.2 per bohr, is held fixed. Quantum ESPRESSO and Wannier90 tuned the share, and our DFT code gave the bands.", "The share at short range was tuned on a Wannier function of the topmost isolated valence bands (2 per formula unit), the one whose mean level was highest in a first trial. Its centre is at C, and its spread is 3.03 Å²."], "caution": "Some of these results are doubtful; see the notes after them.", "structure": {"cell": {"a": 3.973, "c": 15.095}, "sites": [["Sr", "3a", 0, 0, 0], ["C", "3b", 0, 0, 0.5], ["N", "6c", 0, 0, 0.4185]], "relaxed_in": "r²SCAN", "starting_structure": "a measured one from the Crystallography Open Database"}, "values": {"band_gap_by_the_optimally_tuned_hybrid_in_eV": 5.83, "excess_of_the_least_direct_gap_over_the_band_gap_by_the_optimally_tuned_hybrid_in_eV": 1.02, "tuned_share_of_exact_exchange_at_short_range_in_%": 36.7, "spread_of_the_Wannier_function_that_it's_tuned_on_in_Å²": 3.03}, "notes_on_the_results": {"notes": ["At long range the share is 33.2%, the inverse of the electronic permittivity, which by perturbation theory in r²SCAN is 3.02, the mean of the principal values 2.53, 2.53 and 4.00. One share is a rough description of screening that differs so much by direction.", "In exact theory, taking an electron out of the highest filled level costs just that level's depth. A solid's bands are too spread out to show whether a hybrid obeys this, so it is asked of the function. In a cell of 44 atoms, with 0.77 eV added for the hole's periodic images, taking the electron out cost 0.09 eV more than the depth at a share of 33%, and 0.03 eV less than the depth at a share of 38%. A straight line through those gives the tuned share, 36.7%. An error of a tenth in the images' term would move that by 3.2 points.", "Band gap in the tuned hybrid, with spin–orbit coupling: 5.83 eV, indirect, from the zone-boundary point k = (0, 0, 1.5) to Γ. The least direct gap is 6.85 eV, at a point near k = (0, 0, 1). Without the coupling the band gap is 5.85 eV. Here k is in the reciprocal axes of the conventional cell."]}, "run_times": {"this_calculation": ["Our DFT code, r²SCAN DFPT permittivity and Born charges with their ground state (4 atoms, 196 k-points, further k-points of its own for the field's response): 9 s on 4 vCPUs (AMD EPYC).", "pydefect, image-charge correction: 2 s on 4 vCPUs (Intel Xeon).", "Our DFT code, PBE-based global hybrid single point with band energies (4 atoms, 108 k-points, bands at 3 k-points): 16 s on 16 vCPUs (Intel Xeon).", "Our DFT code, range-separated hybrid single point (4 atoms, 108 k-points): 11 s on 16 vCPUs (Intel Xeon).", "Our DFT code, r²SCAN+SOC single point with band energies (4 atoms, 108 k-points, with a search for the band edges over many further k-points): 4 s on 4 vCPUs (AMD EPYC).", "Our DFT code, PBE-based global hybrid+SOC single point with band energies (4 atoms, 108 k-points, bands at 2 k-points): 59 s on 16 vCPUs (Intel Xeon)."]}}